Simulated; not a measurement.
{"film": "amorphous In–Zn oxide (In:Zn = 1:3)", "defect": "one added H", "method": "Plane-wave PAW DFT in VASP 6.6.1, with the potentials In_d, Ga_d_GW, Zn, O and H, at 450 eV, in a periodic amorphous cell of about 72 metal atoms, made self-consistent at the one k-point (¼, ¼, ¼). Each run begins with a rough one in PBEsol, which in a charged cell gives a BRMIX warning, as it starts from neutral atoms. Every run is a single point at a structure that r²SCAN relaxed in our DFT code, in a cell that a learned potential had quenched. A defect's structure is a minimum from a search about one site. It needn't be the lowest there, nor its charge the stable one. The cell has one defect for about 100 O, and a uniform background cancels any charge. Its O are matched to the perfect film's by the least movement, which also names any vacant site, and a distance from the defect is from the nearest of that site and its H. r²SCAN and LAK are meta-GGAs, and HSE06 is a screened hybrid. A shift is a core electron's binding energy, as XPS sees it, less its element's mean in the perfect cell. An initial-state shift has no hole, and is that of the depth of r²SCAN's 1s level, for the metals too. A shift with the hole comes from the cost in total energy of taking an electron from one atom's O 1s, In 3d, Ga 2p or Zn 2p shell and out of the cell, while the valence electrons relax, without spin, and the atoms and the other core electrons are held. That cost less the 1s level's depth is set against its mean over eight O, or two atoms of that metal, drawn at random from the perfect cell, and the difference is added to the initial-state shift. A defect's cell is aligned with the perfect one on the levels of the half of the atoms that lie furthest from the defect. The atoms described are any hydroxyl's O, the nearest metal to any H on metal and, where electrons are trapped, the nearby metal or pair of metals whose spheres gain most s electrons in r²SCAN. Beside an H, those must also match the metals that hold the electrons in our DFT code. If that leaves no O or no metal, the most changed one is added, which is that within 4 Å whose 1s level the defect moves most, up or down. In, Ga and Zn count as bonded to O within 2.65, 2.35 and 2.5 Å, and to H within 2.45, 2.2 and 2.25, and H to O within 1.3.", "film's_making": "The film is modelled by 7 cubic, periodic and stoichiometric cells of 153 atoms, with no surface and no hydrogen of their own. A learned potential cooled each from a melt, at 30 K/ps from 1,900 to 700 K, at no pressure. Most compositions were cooled more slowly, but those like this one then tend to crystallise. 3 more of this film's cells were dropped for beginning to crystallise. r²SCAN relaxed the cells to zero pressure, though a cube keeps a shear stress of about 1 GPa, and aged them: it put a vacancy (neutral, and +2) or a proton at each O, or a hydride beside each metal atom, relaxed, undid that and relaxed again, and kept any form that was over 0.04 eV lower with no O–O or metal–metal bond. A wider search can still find lower ones. A sputtered or ALD film isn't made so, and its structure may differ.", "known_errors": "An initial-state shift can have the wrong sign beside a defect: in our first 450 or so defects, r²SCAN's hole added 0.4 to 1.0 eV at a hydroxyl, and took 0.3 to 1.0 eV from a metal with trapped electrons, 0.2 ± 0.1 from a hydride's metal and 0.1 ± 0.2 from an O beside a vacancy. Beside a charged defect that was alone, with no free carriers, the shifts would be roughly 0.2 eV higher for each positive charge and lower for each negative one, which can be 100% of them, and that isn't added. The few drawn atoms leave the zero of the shifts with a hole unsure by about 0.04 eV, or 8% of a shift of 0.5 eV. In five defects' cells, a cutoff of 600 eV or four k-points moved r²SCAN's shifts by at most 0.01 eV, or 2% of their mean size. Between gases, such shifts were within about 5% of those of PySCF with all electrons, though each metal had only two or three gases. No larger cell was tried, and no second code has repeated a film.", "lab_check": "Against hydroxyls' measured O 1s shifts in eight crystalline hydroxides and oxyhydroxides, r²SCAN's were 14% (0.16 eV) off on average, mostly too small, which passes our bar of 25%. LAK's and HSE06's were 12% off. In amorphous InGaZnO₄, ZnGa₂O₄ and ZnAl₂O₄, seven separations of O 1s from a metal's line, less the same in that metal's own oxide, were 92% (0.23 eV) off in r²SCAN, which misses that bar, though the sources themselves scatter by 0.1 to 0.3 eV. The shifts of metal–metal bonds in GaSe and InSe had the right sign and were 33% too small, but are too few for a test. No shift at a vacancy or a hydride was checked.", "series": "XPS shifts: added H atoms in amorphous In–Zn oxide (In:Zn = 1:3)", "cell": {"name": "cell 5, site 112", "atoms_with_no_defect": "In18 Zn54 O81", "side_Å": 12.4, "film's_density_g/cm³": 6.03}, "charge": "−1", "hydrogen_is": "H on metal", "atoms_within_4_Å_of_the_defect_or_described_below,_by_their_numbers_in_this_cell,_xyz_in_Å": "H 153: 0.00 0.00 0.00; Zn 22: -0.55 0.02 -1.52; Zn 66: 0.85 1.36 0.42; Zn 61: -0.55 -0.71 1.81; O 117: -2.19 -0.47 0.75; O 94: 0.99 -1.89 1.13; O 137: 0.13 1.17 2.24; Zn 41: 1.09 -2.19 -0.84; O 105: 1.37 0.40 -2.19; O 107: 2.60 0.54 0.47; O 114: -0.49 -1.92 -1.97; O 112: -1.96 1.26 -1.84; O 124: 0.71 2.89 -0.73; Zn 31: 3.12 -0.04 -1.29; In 4: -3.29 1.07 -0.16; In 17: 3.06 -1.38 1.52; O 79: 3.03 -2.01 -0.80; O 139: -2.29 2.86 0.75; Zn 57: 1.35 2.31 -2.63; Zn 49: -1.12 3.49 -0.85; Zn 20: -1.27 -3.52 -1.14; In 13: -1.55 2.43 2.70; O 81: -1.14 -2.34 2.98", "about_this_form": ["The perfect film here is a lower form of the cell, to which the search for this defect led, though the drawn atoms are the first form's.", "This form came from a search for H on metal, which usually isn't the lowest at this charge: in r²SCAN a hydroxyl beside a metal–metal bond is often lower."], "atoms": [{"line": "O 1s of atom 117", "is": "the most changed O within 4 Å", "neighbours_(and_how_many_O_each_metal_has)": "Zn at 1.97 Å (4 O), In at 2.04 Å (4 O), In at 2.10 Å (6 O)", "from_the_defect_Å": 2.36, "in_the_perfect_film": "Zn at 2.02 Å (4 O), In at 2.09 Å (4 O), Zn at 2.17 Å (5 O), In at 2.22 Å (6 O)", "moved_from_there_Å": 0.56, "initial-state_shift_in_r²SCAN_eV": -0.5, "of_which_the_change_from_the_perfect_film_eV": -0.74, "shift_with_the_hole_eV": {"r²SCAN": -0.5, "LAK": -0.49, "HSE06": -0.49}}, {"line": "Zn 2p of atom 22", "is": "the nearest metal to an H on metal", "neighbours": "O at 1.91, 1.99 and 2.07 Å; H at 1.62 Å; nearest metal Zn at 2.74 Å", "from_the_defect_Å": 1.62, "in_the_perfect_film": "O at 1.98, 1.98, 2.17, 2.17 and 2.25 Å; nearest metal Zn at 2.84 Å", "moved_from_there_Å": 0.41, "initial-state_shift_in_r²SCAN_eV": 0.21, "of_which_the_change_from_the_perfect_film_eV": 0.18, "shift_with_the_hole_eV": {"r²SCAN": -0.08, "LAK": -0.13, "HSE06": -0.09}}], "other_atoms_within_4_Å": {"columns": "the atom (and its neighbours), its distance from the defect in Å, its initial-state shift in r²SCAN, and the change in that from the perfect film, in eV", "rows": ["Zn 66 (3 O and 1 H, was 3 O) 1.66 -0.14 -0.41", "Zn 61 (4 O and 1 H, was 4 O) 2.02 -0.14 -0.03", "O 94 (InZn3) 2.42 -0.35 -0.02", "O 137 (InZn3) 2.53 -0.26 -0.30", "Zn 41 (4 O) 2.59 0.01 0.08", "O 105 (Zn4) 2.62 -0.19 -0.07", "O 107 (InZn3) 2.69 -0.55 -0.15", "O 114 (Zn4) 2.79 0.25 0.22", "O 112 (InZn2, was InZn3) 2.97 -0.28 -0.01", "O 124 (Zn4) 3.06 -0.18 -0.01", "Zn 31 (5 O) 3.37 -0.34 -0.14", "In 4 (6 O) 3.46 -0.01 -0.17", "In 17 (6 O) 3.69 0.11 0.05", "O 79 (In2Zn2) 3.72 0.02 -0.03", "O 139 (In2Zn2) 3.74 0.20 0.15", "Zn 57 (5 O) 3.75 -0.39 0.00", "Zn 49 (4 O, was 5 O) 3.76 -0.15 0.29", "Zn 20 (4 O) 3.91 0.27 0.13", "In 13 (6 O) 3.95 -0.19 -0.01", "O 81 (Zn4) 3.95 0.24 -0.12"]}, "initial-state_shifts_in_r²SCAN_of_the_cell's_81_O": {"mean_change_from_the_perfect_film_of_the_11_within_4_Å_eV": -0.1, "greatest_eV": {"here": 0.89, "at_the_same_sites_in_the_perfect_film": 0.92}, "number_over_+0.8_eV": {"here": 1, "at_the_same_sites_in_the_perfect_film": 1}}, "rough_addition_to_the_shifts_beside_the_defect_if_it_were_alone,_with_no_background_or_free_carriers,_as_a_point_charge_in_the_film's_calculated_static_permittivity_eV": -0.2, "mean_seconds_for_one_hole_on_16_vCPUs,_with_the_last_two_starting_from_r²SCAN's_orbitals": {"the start in PBEsol": 184, "r²SCAN": 312, "LAK": 500, "HSE06": 1808}, "run_times": ["r²SCAN ground state, with core levels and field gradients, in VASP, 2 runs (153 to 154 atoms): 488 to 509 s each on 16 vCPUs (AMD EPYC).", "single points with a core hole in r²SCAN, then LAK, then HSE06, in VASP, 2 runs (154 atoms): 2,720 to 2,892 s each on 16 vCPUs (AMD EPYC, Intel Xeon).", "LAK ground state, with core levels and field gradients, in VASP (154 atoms): 491 s on 16 vCPUs (AMD EPYC).", "HSE06 ground state, with core levels and field gradients, in VASP (154 atoms): 2,282 s on 16 vCPUs (AMD EPYC)."]}